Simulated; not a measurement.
{"formula": "HgBeO2", "space_group": "I-42d", "property": "effective masses", "method": {"name": "r²SCAN without spin–orbit coupling or phonons, as the bare bands' conductivity masses, averaged over each edge's carriers at 300 K", "program": "The DFT code and BoltzTraP2 26.3.1"}, "notes": ["A carrier's mass is the harmonic mean over directions.", "The distance to the next band is the least at one k-point, among the states within 0.1 eV of the edge.", "Spin–orbit coupling on its heavy atoms can change the masses markedly.", "Coordinates of k are in the reciprocal axes of the conventional cell."], "caution": "Some of these results are doubtful; see the notes after them.", "structure": {"cell": {"a": 4.696, "c": 7.843}, "sites": [["Hg", "4a", 0, 0, 0], ["Be", "4b", 0, 0, 0.5], ["O", "8d", 0.3635, 0.25, 0.125]], "relaxed_in": "r²SCAN", "starting_structure": "a calculated one from the Alexandria database"}, "values": {"electron_mass_mₑ": 0.3, "electron_masses_by_direction_mₑ": {"in the ab plane": 0.29, "along c": 0.32}, "electron_density_of_states_mass_mₑ": 0.28, "effective_density_of_conduction_states_at_300_K_per_cm3": 3.8e+18, "conduction_bottom_at": "Γ", "distance_to_the_next_conduction_band_eV": 4.8, "hole_mass_mₑ": 2.2, "hole_masses_by_direction_mₑ": {"in the ab plane": 1.5, "along c": 12}, "hole_density_of_states_mass_mₑ": 6.5, "effective_density_of_valence_states_at_300_K_per_cm3": 4.2e+20, "valence_top_at": "near k = (0.61, 0, 0.03)", "distance_to_the_next_valence_band_eV": 0.14}, "ground_state": {"method": "r²SCAN", "program": "dft", "energy_above_hull_meV_per_atom": 148, "magnetic_order": "none"}, "notes_on_the_results": {"notes": ["The gap of these bands, 0.49 eV, is well under HSE06's with spin–orbit coupling, 1.32, so a light band's mass is probably too light.", "The remaining notes are on the crystal's structure and ground state.", "In r²SCAN, a gap as narrow as this crystal's is often half the real one, or less."], "on_the_method": {"known_error": "These bands' gap is far from HSE06's, which our tests don't cover, and a light band's mass can then be off by a factor of two or more."}}, "run_times": {"this_property": ["r²SCAN single point with band energies, 7 runs (8 atoms, 245 k-points): from 6 s (bands at 39 k-points) to 23 s (bands at 285 k-points) on 4 vCPUs (AMD EPYC), summing to 1.7 min.", "BoltzTraP2, band interpolation and Boltzmann transport (8 atoms, 3 bands, 606 irreducible k-points): 28 s on 4 vCPUs (Intel Xeon).", "Together these used 8.5 vCPU-minutes."]}}